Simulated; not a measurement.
{"formula": "La2ZnO4", "space_group": "C2/m", "property": "effective masses", "method": {"name": "r²SCAN without spin–orbit coupling or phonons, as the bare bands' conductivity masses, averaged over each edge's carriers at 300 K", "program": "The DFT code and BoltzTraP2 26.3.1", "known_error": "We have no test on bands as narrow as its holes', whose masses depend strongly on the functional, and whose real carriers often hop as small polarons, while in our tests the electrons' masses of 12 semiconductors were 8% off HSE06's."}, "notes": ["A carrier's mass is the harmonic mean over directions.", "The distance to the next band is the least at one k-point, among the states within 0.1 eV of the edge.", "Coordinates of k are in the reciprocal axes of the conventional cell.", "The remaining notes are on the crystal's structure and ground state.", "The gap in r²SCAN is typically 20 to 30% too narrow, by our tests."], "caution": "The crystal's structure or ground state is in some doubt; see the notes after the results.", "structure": {"cell": {"a": 13.957, "b": 3.816, "c": 10.078, "beta": 118.47}, "sites": [["La", "4i", 0.1161, 0, 0.4512], ["La", "4i", 0.3482, 0, 0.1868], ["Zn", "4i", 0.341, 0, 0.7846], ["O", "4i", 0.0756, 0, 0.6561], ["O", "4i", 0.2588, 0, 0.3637], ["O", "4i", 0.2907, 0, 0.9221], ["O", "4i", 0.4447, 0, 0.7211]], "relaxed_in": "r²SCAN", "starting_structure": "a guess, made by putting other elements into another crystal's structure, and relaxing or resizing it with learned potentials"}, "values": {"electron_mass_mₑ": 0.59, "electron_masses_by_direction_mₑ": {"along b": 0.54, "at 2° from c": 0.58, "at 2° from the normal to the bc plane": 0.66}, "electron_density_of_states_mass_mₑ": 0.58, "effective_density_of_conduction_states_at_300_K_per_cm3": 1.1e+19, "conduction_bottom_at": "Γ", "distance_to_the_next_conduction_band_eV": 1.08, "hole_mass_mₑ": 3.1, "hole_masses_by_direction_mₑ": {"along a": 2.1, "along b": 3.5, "normal to the ab plane": 4.8}, "hole_density_of_states_mass_mₑ": 5.4, "effective_density_of_valence_states_at_300_K_per_cm3": 3.1e+20, "valence_top_at": "zone-boundary point k = (0, 0, 0.5)", "distance_to_the_next_valence_band_eV": 0.03}, "ground_state": {"method": "r²SCAN", "program": "dft", "energy_above_hull_meV_per_atom": 47, "magnetic_order": "none"}, "notes_on_the_results": {"notes": ["The remaining notes are on the crystal's structure and ground state.", "Another structure of this formula, one from the Materials Project in space group Pnma, lies 10 meV per atom below the crystal."]}, "run_times": {"this_property": ["r²SCAN single point with band energies, 5 runs (14 atoms, 48 k-points): from 9 s (bands at 69 k-points) to 16 s (bands at 320 k-points) on 16 vCPUs (AMD EPYC), summing to 64 s.", "BoltzTraP2, band interpolation and Boltzmann transport (14 atoms, 7 bands, 579 irreducible k-points): 9 s on 4 vCPUs (AMD EPYC).", "Together these used 18 vCPU-minutes."]}}